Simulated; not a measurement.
{"material": "amorphous Si₀.₆Sc₀.₄O₁.₈ on Si", "family": "amorphous insulators on silicon, germanium and other cubic channels", "design": {"channel": "Si", "host": "Si", "guest": "Sc", "share": 0.4, "nitrogen": 0}, "what": "one periodic stack of amorphous Si₀.₆Sc₀.₄O₁.₈ and Si(001), with two interfaces", "formula": "Sc18O97Si115", "method": "A stack is periodic, with two abrupt interfaces on Si(001), and has no native oxide, interlayer, hydrogen or fixed charge. The insulator has just enough extra anions to take the electrons of the faces' cut bonds. The insulator was melted and quenched between the faces by the learned potential PET-MAD, with every mass set to 25 u, under restraints that keep the channel whole, its back bonds free of anions, the anions apart and the film unpolarised. Then r²SCAN relaxed it for up to about eight steps at one k-point, with the channel's inner planes held, and lined up the two sides by the potentials at their atoms. The insulator's edges are medians over 6 cells of the glass alone, which PET-MAD quenched and r²SCAN relaxed. They are from PBE0 with 1/ε∞ of exact exchange, in one snapshot of PET-MAD's zero-point and 300 K vibrations. The channel's edges are HSE06's at r²SCAN's lattice, with the valence edge raised as spin–orbit coupling raises r²SCAN's. The code is our DFT code, but for the channel's lattice and spin–orbit shift and the glass's ε∞, which are VASP's.", "check_against_measurements": {"summary": "This method failed its check, against internal photoemission from one group on 12 channels and photoemission from seven groups on silicon. Between channels, a change in the insulator's conduction edge over the channel's valence edge was 0.68 eV off (root mean square), where 0.5 was allowed and predicting no change gives 0.70. A change of insulator was 0.69 eV off for electrons, against 0.64, and 0.87 for holes, against 0.92. Without silica, both were about twice as far off as predicting no change. Against internal photoemission, the conduction edges of insulators other than silica lay 0.5 eV too low on silicon, on average, and 0.5 eV too high on germanium. Barriers for holes were 0.7 eV too high on average, and Al₂O₃'s and HfO₂'s on silicon 0.9 to 2.3 eV too high. Nine of the alloy channels weren't compared, SiGe among them. The channel's gap, which the barrier for electrons subtracts, is unchecked, as are the density, the permittivity and the bonds.", "properties": {}}, "caveats": ["The potential feels no long-range field, and it sets where the ions near the interface end up, and so the interface's dipole. Melting eight pairs again in r²SCAN moved their mean barriers by up to 0.7 eV, and the standard errors leave that out.", "A stack has a gap if r²SCAN gives it over 0.3 eV at its one k-point. The others are averaged in, and the mean is unsound if they are the majority.", "By our own rule, a cell is partly crystallised if its cations' strongest Bragg peak is over half a perfect crystal's. Glassy ones have 0.15 to 0.4 of it, and some lie between.", "The hybrid's gaps of these glasses can miss those of real films by about 2 eV either way. Silica's is 9.9 eV against a measured 8.9 (Afanas'ev and Stesmans, 2000)."], "against_photoemission": "This very pair wasn't compared. In the check's Si₀.₆Hf₀.₄O₂ on Si, the insulator's conduction edge over the channel's valence edge is 0.28 eV above one group's measured value, and the barrier for holes is 1.22 eV above one group's measured value. In the check's SiO₂ on Si, the insulator's conduction edge over the channel's valence edge is 0.11 eV below the median of 3 series of measurements (whose values span 0.2 eV), and the barrier for holes is 1.13 eV above the median of 5 series of measurements (whose values span 0.5 eV). This design may miss by another amount.", "this_stack": {"electron_barrier_ev": 2.543, "hole_barrier_ev": 4.193, "r2scan_gap_at_one_k_point_ev": 1.242}, "mean_of_all_stacks": {"electron_barrier_ev": 2.176, "hole_barrier_ev": 4.56, "percent_with_a_gap": 80.0}, "partly_crystallised": false, "strongest_bragg_peak_of_the_cations": 0.206, "mean_atom_of_the_channel_faces": {"bonds_to_insulator_anions": 2.0, "bonds_to_insulator_cations": 0.0, "bonds_along_the_face": 0.0, "share_with_under_four_bonds": 0.0}, "largest_force_left_ev_angstrom": 0.19, "quench_ps": 13.8, "structure_from_learned_potential": {"lattice_angstrom": [[10.88, 0.0, 0.0], [0.0, 10.88, 0.0], [0.0, 0.0, 32.274]], "sites_fractional": [["Si", 0.0363, 0.0015, 0.4231], ["Si", 0.2279, 0.2275, 0.4239], ["Si", 0.9879, 0.4938, 0.4204], ["Si", 0.2705, 0.7715, 0.4157], ["Si", 0.4704, 0.9813, 0.4168], ["Si", 0.7802, 0.2829, 0.426], ["Si", 0.5306, 0.5068, 0.4228], ["Si", 0.7172, 0.7303, 0.4188], ["Si", 0.129, 0.3771, 0.3812], ["Si", 0.3709, 0.1312, 0.3784], ["Si", 0.13, 0.8744, 0.3738], ["Si", 0.3797, 0.6152, 0.3821], ["Si", 0.6347, 0.3721, 0.3792], ["Si", 0.8737, 0.1145, 0.3879], ["Si", 0.6152, 0.8718, 0.377], ["Si", 0.8728, 0.6306, 0.3795], ["Si", 0.9977, 0.2462, 0.3406], ["Si", 0.2529, 0.0049, 0.3349], ["Si", 0.9978, 0.7497, 0.3363], ["Si", 0.2518, 0.4982, 0.3383], ["Si", 0.5022, 0.2516, 0.3378], ["Si", 0.7503, 0.0002, 0.3397], ["Si", 0.4942, 0.7441, 0.3364], ["Si", 0.7527, 0.5022, 0.3366], ["Si", 0.125, 0.125, 0.295], ["Si", 0.375, 0.375, 0.295], ["Si", 0.125, 0.625, 0.295], ["Si", 0.375, 0.875, 0.295], ["Si", 0.625, 0.125, 0.295], ["Si", 0.875, 0.375, 0.295], ["Si", 0.625, 0.625, 0.295], ["Si", 0.875, 0.875, 0.295], ["Si", 0.0, 0.0, 0.2528], ["Si", 0.25, 0.25, 0.2528], ["Si", 0.0, 0.5, 0.2528], ["Si", 0.25, 0.75, 0.2528], ["Si", 0.5, 0.0, 0.2528], ["Si", 0.75, 0.25, 0.2528], ["Si", 0.5, 0.5, 0.2528], ["Si", 0.75, 0.75, 0.2528], ["Si", 0.125, 0.375, 0.2107], ["Si", 0.375, 0.125, 0.2107], ["Si", 0.125, 0.875, 0.2107], ["Si", 0.375, 0.625, 0.2107], ["Si", 0.625, 0.375, 0.2107], ["Si", 0.875, 0.125, 0.2107], ["Si", 0.625, 0.875, 0.2107], ["Si", 0.875, 0.625, 0.2107], ["Si", 0.0, 0.25, 0.1685], ["Si", 0.25, 0.0, 0.1685], ["Si", 0.0, 0.75, 0.1685], ["Si", 0.25, 0.5, 0.1685], ["Si", 0.5, 0.25, 0.1685], ["Si", 0.75, 0.0, 0.1685], ["Si", 0.5, 0.75, 0.1685], ["Si", 0.75, 0.5, 0.1685], ["Si", 0.125, 0.125, 0.1264], ["Si", 0.375, 0.375, 0.1264], ["Si", 0.125, 0.625, 0.1264], ["Si", 0.375, 0.875, 0.1264], ["Si", 0.625, 0.125, 0.1264], ["Si", 0.875, 0.375, 0.1264], ["Si", 0.625, 0.625, 0.1264], ["Si", 0.875, 0.875, 0.1264], ["Si", 0.993, 0.0008, 0.082], ["Si", 0.2468, 0.2542, 0.085], ["Si", 0.9991, 0.5024, 0.085], ["Si", 0.2519, 0.7456, 0.0833], ["Si", 0.5013, 0.9989, 0.0855], ["Si", 0.757, 0.2439, 0.0841], ["Si", 0.5003, 0.4998, 0.0831], ["Si", 0.7517, 0.7513, 0.0821], ["Si", 0.1225, 0.3789, 0.0427], ["Si", 0.3708, 0.1251, 0.0464], ["Si", 0.1203, 0.8715, 0.0432], ["Si", 0.3748, 0.6171, 0.0378], ["Si", 0.6365, 0.3762, 0.0451], ["Si", 0.869, 0.1203, 0.035], ["Si", 0.6261, 0.8804, 0.0407], ["Si", 0.8782, 0.6227, 0.0405], ["Si", 0.9822, 0.2754, 0.0007], ["Si", 0.2604, 0.9863, 0.0044], ["Si", 0.0271, 0.7243, 0.9999], ["Si", 0.2255, 0.5109, 0.9955], ["Si", 0.5163, 0.2367, 0.0101], ["Si", 0.7078, 0.0259, 0.9904], ["Si", 0.473, 0.7802, 0.0024], ["Si", 0.7732, 0.4775, 0.999], ["Si", 0.5237, 0.3679, 0.6547], ["Si", 0.5798, 0.9647, 0.7291], ["O", 0.6793, 0.3028, 0.7725], ["O", 0.578, 0.1128, 0.7317], ["Sc", 0.1575, 0.5464, 0.8916], ["Si", 0.1325, 0.8302, 0.4921], ["O", 0.4631, 0.9138, 0.7054], ["O", 0.9409, 0.8602, 0.7208], ["O", 0.3226, 0.6421, 0.8714], ["Si", 0.1844, 0.5981, 0.7027], ["O", 0.9996, 0.004, 0.8116], ["O", 0.4861, 0.4203, 0.4624], ["O", 0.9961, 0.6391, 0.5904], ["O", 0.5343, 0.6531, 0.576], ["O", 0.957, 0.7087, 0.8073], ["O", 0.5245, 0.2112, 0.5173], ["Si", 0.0407, 0.2372, 0.9117], ["Si", 0.9395, 0.2228, 0.5674], ["O", 0.9025, 0.033, 0.6675], ["O", 0.5739, 0.779, 0.5083], ["O", 0.9055, 0.0897, 0.5883], ["O", 0.5157, 0.2667, 0.6181], ["O", 0.7462, 0.6569, 0.6059], ["Si", 0.3946, 0.3754, 0.9353], ["Sc", 0.126, 0.3107, 0.8323], ["O", 0.5054, 0.0451, 0.4607], ["Sc", 0.284, 0.3649, 0.723], ["Si", 0.3183, 0.7721, 0.8459], ["O", 0.275, 0.3231, 0.796], ["O", 0.3756, 0.3873, 0.5354], ["O", 0.231, 0.0245, 0.9575], ["O", 0.824, 0.1679, 0.8245], ["O", 0.9205, 0.8823, 0.8839], ["Si", 0.8558, 0.981, 0.7123], ["Si", 0.7576, 0.3706, 0.5186], ["O", 0.5065, 0.7812, 0.9545], ["O", 0.7184, 0.9742, 0.9425], ["O", 0.3892, 0.387, 0.6763], ["O", 0.4517, 0.3014, 0.7528], ["O", 0.2163, 0.759, 0.8084], ["O", 0.8618, 0.6425, 0.9069], ["Si", 0.4217, 0.3126, 0.8035], ["Si", 0.923, 0.7145, 0.7138], ["Si", 0.5926, 0.2582, 0.7363], ["Si", 0.7257, 0.5836, 0.9099], ["O", 0.1485, 0.4663, 0.6819], ["O", 0.0512, 0.7478, 0.5236], ["O", 0.692, 0.4774, 0.8771], ["O", 0.4725, 0.9999, 0.5456], ["Sc", 0.6805, 0.6351, 0.5389], ["O", 0.7603, 0.8218, 0.4562], ["O", 0.2569, 0.8928, 0.8679], ["Sc", 0.5112, 0.567, 0.8648], ["Si", 0.5025, 0.17, 0.8775], ["O", 0.1885, 0.2079, 0.6617], ["O", 0.1373, 0.4985, 0.833], ["O", 0.8977, 0.6803, 0.6662], ["Si", 0.8889, 0.7038, 0.6169], ["O", 0.1236, 0.1208, 0.4285], ["O", 0.8776, 0.0853, 0.7467], ["O", 0.3722, 0.8745, 0.4295], ["O", 0.6178, 0.4267, 0.5287], ["Si", 0.2185, 0.1042, 0.6278], ["O", 0.0446, 0.9287, 0.4677], ["O", 0.2, 0.7417, 0.4587], ["O", 0.0212, 0.2037, 0.5259], ["O", 0.0686, 0.2364, 0.9614], ["O", 0.822, 0.5011, 0.8072], ["Si", 0.6094, 0.8363, 0.8179], ["Sc", 0.1863, 0.2659, 0.5254], ["O", 0.6151, 0.3209, 0.6917], ["O", 0.5852, 0.9109, 0.7763], ["O", 0.4704, 0.7821, 0.8352], ["O", 0.8917, 0.3799, 0.4258], ["Sc", 0.4354, 0.1349, 0.5896], ["O", 0.0783, 0.7107, 0.89], ["O", 0.4693, 0.4817, 0.9147], ["Sc", 0.1599, 0.3703, 0.6294], ["O", 0.8269, 0.503, 0.521], ["O", 0.6297, 0.691, 0.8959], ["O", 0.9114, 0.1706, 0.9056], ["O", 0.3601, 0.8763, 0.0051], ["O", 0.2502, 0.1841, 0.5835], ["O", 0.2519, 0.7062, 0.6796], ["O", 0.4669, 0.0332, 0.8953], ["Sc", 0.7922, 0.0684, 0.8773], ["O", 0.5406, 0.7374, 0.6516], ["O", 0.0216, 0.5502, 0.4643], ["O", 0.7396, 0.293, 0.4754], ["Sc", 0.4065, 0.7877, 0.5463], ["Si", 0.2848, 0.5031, 0.5518], ["Sc", 0.587, 0.8745, 0.9114], ["Si", 0.9545, 0.9969, 0.6229], ["O", 0.4986, 0.4237, 0.8241], ["O", 0.2599, 0.4471, 0.9479], ["O", 0.6308, 0.6146, 0.4378], ["O", 0.968, 0.793, 0.9597], ["O", 0.2498, 0.5413, 0.7452], ["O", 0.348, 0.0313, 0.6332], ["O", 0.4387, 0.3268, 0.9795], ["O", 0.1525, 0.4512, 0.5323], ["Si", 0.951, 0.7608, 0.9109], ["Si", 0.4967, 0.3587, 0.5081], ["O", 0.687, 0.0019, 0.5088], ["O", 0.0574, 0.3764, 0.8932], ["O", 0.6055, 0.1378, 0.9861], ["O", 0.6976, 0.7161, 0.8106], ["O", 0.8057, 0.2798, 0.554], ["Si", 0.5948, 0.6361, 0.6221], ["Si", 0.8225, 0.6425, 0.7945], ["O", 0.6458, 0.2007, 0.8789], ["O", 0.8779, 0.3758, 0.9849], ["O", 0.1247, 0.618, 0.9804], ["O", 0.2677, 0.2567, 0.4709], ["Sc", 0.2769, 0.0474, 0.9013], ["Sc", 0.7285, 0.3528, 0.8277], ["Si", 0.5487, 0.0623, 0.5078], ["O", 0.6655, 0.9225, 0.8543], ["O", 0.1471, 0.1699, 0.882], ["Sc", 0.1364, 0.807, 0.5796], ["O", 0.7909, 0.7779, 0.534], ["O", 0.0136, 0.3119, 0.5985], ["O", 0.0259, 0.2402, 0.7893], ["O", 0.1088, 0.9978, 0.6196], ["Sc", 0.0506, 0.8552, 0.8378], ["O", 0.3056, 0.8006, 0.5991], ["O", 0.3953, 0.2526, 0.9048], ["Sc", 0.383, 0.8247, 0.6597], ["Si", 0.7052, 0.8532, 0.5024], ["O", 0.7153, 0.9347, 0.7085], ["O", 0.7111, 0.5375, 0.9581], ["Sc", 0.1226, 0.6155, 0.7887], ["O", 0.8202, 0.6577, 0.7436], ["Sc", 0.0049, 0.5693, 0.5244], ["O", 0.4492, 0.1868, 0.83], ["O", 0.3177, 0.6333, 0.5324], ["O", 0.9309, 0.8522, 0.6104], ["Si", 0.9325, 0.1248, 0.7922], ["O", 0.228, 0.8844, 0.5267], ["O", 0.5835, 0.4958, 0.6375], ["O", 0.0562, 0.6504, 0.7261], ["O", 0.2713, 0.4852, 0.6005]]}, "structure_after_r2scan": {"lattice_angstrom": [[10.88, 0.0, 0.0], [0.0, 10.88, 0.0], [0.0, 0.0, 32.274]], "sites_fractional": [["Si", 0.0411, 0.0062, 0.423], ["Si", 0.2301, 0.2326, 0.4239], ["Si", 0.9891, 0.4948, 0.4192], ["Si", 0.2732, 0.7733, 0.4154], ["Si", 0.4707, 0.9844, 0.4176], ["Si", 0.7812, 0.2868, 0.4252], ["Si", 0.5316, 0.5119, 0.4222], ["Si", 0.717, 0.7342, 0.4192], ["Si", 0.1299, 0.3788, 0.3809], ["Si", 0.3724, 0.1338, 0.3792], ["Si", 0.1314, 0.876, 0.3742], ["Si", 0.3801, 0.6171, 0.3819], ["Si", 0.6352, 0.3752, 0.3792], ["Si", 0.8745, 0.1159, 0.3886], ["Si", 0.6155, 0.8753, 0.3775], ["Si", 0.8727, 0.6334, 0.3802], ["Si", 0.9982, 0.2467, 0.3406], ["Si", 0.2543, 0.0064, 0.3351], ["Si", 0.9988, 0.751, 0.3364], ["Si", 0.2526, 0.4993, 0.3377], ["Si", 0.5032, 0.253, 0.3377], ["Si", 0.7515, 0.0014, 0.3396], ["Si", 0.4955, 0.7462, 0.3365], ["Si", 0.7538, 0.5043, 0.3366], ["Si", 0.125, 0.125, 0.295], ["Si", 0.375, 0.375, 0.295], ["Si", 0.125, 0.625, 0.295], ["Si", 0.375, 0.875, 0.295], ["Si", 0.625, 0.125, 0.295], ["Si", 0.875, 0.375, 0.295], ["Si", 0.625, 0.625, 0.295], ["Si", 0.875, 0.875, 0.295], ["Si", 0.0, 0.0, 0.2528], ["Si", 0.25, 0.25, 0.2528], ["Si", 0.0, 0.5, 0.2528], ["Si", 0.25, 0.75, 0.2528], ["Si", 0.5, 0.0, 0.2528], ["Si", 0.75, 0.25, 0.2528], ["Si", 0.5, 0.5, 0.2528], ["Si", 0.75, 0.75, 0.2528], ["Si", 0.125, 0.375, 0.2107], ["Si", 0.375, 0.125, 0.2107], ["Si", 0.125, 0.875, 0.2107], ["Si", 0.375, 0.625, 0.2107], ["Si", 0.625, 0.375, 0.2107], ["Si", 0.875, 0.125, 0.2107], ["Si", 0.625, 0.875, 0.2107], ["Si", 0.875, 0.625, 0.2107], ["Si", 0.0, 0.25, 0.1685], ["Si", 0.25, 0.0, 0.1685], ["Si", 0.0, 0.75, 0.1685], ["Si", 0.25, 0.5, 0.1685], ["Si", 0.5, 0.25, 0.1685], ["Si", 0.75, 0.0, 0.1685], ["Si", 0.5, 0.75, 0.1685], ["Si", 0.75, 0.5, 0.1685], ["Si", 0.125, 0.125, 0.1264], ["Si", 0.375, 0.375, 0.1264], ["Si", 0.125, 0.625, 0.1264], ["Si", 0.375, 0.875, 0.1264], ["Si", 0.625, 0.125, 0.1264], ["Si", 0.875, 0.375, 0.1264], ["Si", 0.625, 0.625, 0.1264], ["Si", 0.875, 0.875, 0.1264], ["Si", 0.9952, 0.9991, 0.0815], ["Si", 0.247, 0.2529, 0.0849], ["Si", 0.9976, 0.5033, 0.0842], ["Si", 0.2507, 0.746, 0.0837], ["Si", 0.4998, 0.0003, 0.0866], ["Si", 0.7549, 0.2462, 0.0837], ["Si", 0.4996, 0.5006, 0.0831], ["Si", 0.7513, 0.7515, 0.0825], ["Si", 0.1214, 0.3766, 0.0423], ["Si", 0.3695, 0.1211, 0.0464], ["Si", 0.1232, 0.8692, 0.0417], ["Si", 0.3711, 0.6186, 0.0384], ["Si", 0.6344, 0.3791, 0.0437], ["Si", 0.8668, 0.1183, 0.0356], ["Si", 0.6231, 0.8818, 0.0429], ["Si", 0.8741, 0.6236, 0.0389], ["Si", 0.9772, 0.2744, 0.0014], ["Si", 0.2655, 0.9812, 0.0031], ["Si", 0.0246, 0.7241, 0.9985], ["Si", 0.222, 0.512, 0.9959], ["Si", 0.5141, 0.2349, 0.0111], ["Si", 0.7031, 0.0241, 0.9927], ["Si", 0.4752, 0.7786, 0.0047], ["Si", 0.7704, 0.4789, 0.9961], ["Si", 0.5279, 0.3798, 0.6595], ["Si", 0.5908, 0.9837, 0.734], ["O", 0.6832, 0.3348, 0.7783], ["O", 0.5948, 0.1306, 0.7418], ["Sc", 0.1555, 0.5523, 0.894], ["Si", 0.1387, 0.833, 0.4919], ["O", 0.4785, 0.9393, 0.7062], ["O", 0.9543, 0.8821, 0.7154], ["O", 0.3179, 0.6549, 0.8762], ["Si", 0.1865, 0.6129, 0.7069], ["O", 0.041, 0.0395, 0.8091], ["O", 0.4816, 0.4304, 0.4625], ["O", 0.0015, 0.6519, 0.5918], ["O", 0.5366, 0.6598, 0.5775], ["O", 0.9574, 0.7529, 0.8058], ["O", 0.5171, 0.2213, 0.5177], ["Si", 0.0256, 0.2465, 0.9112], ["Si", 0.9308, 0.2304, 0.5668], ["O", 0.8966, 0.0576, 0.6657], ["O", 0.5735, 0.788, 0.5102], ["O", 0.8998, 0.0949, 0.5858], ["O", 0.5152, 0.2768, 0.6234], ["O", 0.7495, 0.6649, 0.6067], ["Si", 0.3905, 0.3711, 0.9366], ["Sc", 0.1134, 0.3161, 0.834], ["O", 0.5005, 0.0486, 0.4624], ["Sc", 0.2843, 0.3787, 0.7252], ["Si", 0.3125, 0.7788, 0.8472], ["O", 0.2513, 0.2996, 0.7912], ["O", 0.3748, 0.4067, 0.5363], ["O", 0.2177, 0.0331, 0.9592], ["O", 0.8039, 0.0937, 0.8221], ["O", 0.9304, 0.9002, 0.8838], ["Si", 0.8659, 0.0033, 0.7115], ["Si", 0.7526, 0.3779, 0.517], ["O", 0.5414, 0.7533, 0.9616], ["O", 0.7126, 0.9688, 0.9449], ["O", 0.3961, 0.4066, 0.6815], ["O", 0.4513, 0.3106, 0.7575], ["O", 0.2109, 0.7605, 0.8102], ["O", 0.8463, 0.6664, 0.9014], ["Si", 0.3964, 0.3072, 0.8057], ["Si", 0.9293, 0.7364, 0.7127], ["Si", 0.5966, 0.2774, 0.7432], ["Si", 0.7216, 0.586, 0.9049], ["O", 0.1482, 0.4824, 0.6853], ["O", 0.0547, 0.7506, 0.5226], ["O", 0.7058, 0.4813, 0.8692], ["O", 0.4743, 0.0107, 0.5482], ["Sc", 0.6825, 0.6428, 0.5399], ["O", 0.7572, 0.8275, 0.4569], ["O", 0.2484, 0.9013, 0.8679], ["Sc", 0.4902, 0.5631, 0.8653], ["Si", 0.4918, 0.1631, 0.88], ["O", 0.1831, 0.2251, 0.6612], ["O", 0.144, 0.4999, 0.8346], ["O", 0.9048, 0.6875, 0.6666], ["Si", 0.8915, 0.7169, 0.6176], ["O", 0.1238, 0.1283, 0.43], ["O", 0.9011, 0.1051, 0.7458], ["O", 0.3727, 0.8774, 0.4303], ["O", 0.6146, 0.4356, 0.5283], ["Si", 0.2133, 0.1177, 0.6282], ["O", 0.0529, 0.934, 0.4681], ["O", 0.2048, 0.7413, 0.459], ["O", 0.0172, 0.217, 0.5261], ["O", 0.0551, 0.2347, 0.9602], ["O", 0.8715, 0.5372, 0.8023], ["Si", 0.6031, 0.8388, 0.8204], ["Sc", 0.1846, 0.2697, 0.5254], ["O", 0.6175, 0.3335, 0.6973], ["O", 0.5859, 0.9178, 0.7793], ["O", 0.4609, 0.7847, 0.8333], ["O", 0.895, 0.381, 0.4283], ["Sc", 0.4355, 0.1461, 0.5934], ["O", 0.0718, 0.7115, 0.8877], ["O", 0.4742, 0.4698, 0.9153], ["Sc", 0.1352, 0.3834, 0.633], ["O", 0.8245, 0.5094, 0.5196], ["O", 0.612, 0.6824, 0.8933], ["O", 0.8955, 0.1893, 0.9002], ["O", 0.37, 0.8795, 0.9914], ["O", 0.2498, 0.1894, 0.5829], ["O", 0.2599, 0.7179, 0.6836], ["O", 0.4515, 0.0269, 0.8979], ["Sc", 0.7766, 0.0626, 0.8813], ["O", 0.5459, 0.7479, 0.653], ["O", 0.0266, 0.5527, 0.463], ["O", 0.7329, 0.2996, 0.4743], ["Sc", 0.4151, 0.8051, 0.5492], ["Si", 0.2751, 0.5062, 0.5565], ["Sc", 0.5764, 0.8661, 0.9163], ["Si", 0.9509, 0.0089, 0.6223], ["O", 0.4319, 0.4316, 0.8284], ["O", 0.2591, 0.4493, 0.9482], ["O", 0.63, 0.6196, 0.4388], ["O", 0.9666, 0.793, 0.958], ["O", 0.2435, 0.5518, 0.7497], ["O", 0.344, 0.0489, 0.6364], ["O", 0.4312, 0.3227, 0.981], ["O", 0.1473, 0.4555, 0.5346], ["Si", 0.9485, 0.771, 0.9084], ["Si", 0.4921, 0.3695, 0.5081], ["O", 0.6848, 0.0108, 0.5095], ["O", 0.0469, 0.3874, 0.8939], ["O", 0.603, 0.1372, 0.9865], ["O", 0.6987, 0.7241, 0.8113], ["O", 0.7974, 0.2864, 0.5527], ["Si", 0.5987, 0.6446, 0.6237], ["Si", 0.8307, 0.6777, 0.7929], ["O", 0.6337, 0.1868, 0.8846], ["O", 0.8756, 0.3756, 0.9851], ["O", 0.1214, 0.6169, 0.9785], ["O", 0.2684, 0.266, 0.4712], ["Sc", 0.2651, 0.0581, 0.9034], ["Sc", 0.7903, 0.3837, 0.8229], ["Si", 0.5463, 0.0719, 0.5089], ["O", 0.6523, 0.9136, 0.8603], ["O", 0.1353, 0.1804, 0.8824], ["Sc", 0.1632, 0.7734, 0.5768], ["O", 0.791, 0.7861, 0.5344], ["O", 0.9974, 0.3187, 0.5999], ["O", 0.9538, 0.2731, 0.8063], ["O", 0.1031, 0.0152, 0.6217], ["Sc", 0.0619, 0.8825, 0.8374], ["O", 0.3237, 0.8223, 0.6022], ["O", 0.3829, 0.2464, 0.907], ["Sc", 0.3918, 0.8402, 0.6634], ["Si", 0.7049, 0.8621, 0.5029], ["O", 0.7262, 0.955, 0.7135], ["O", 0.7195, 0.5305, 0.9521], ["Sc", 0.1052, 0.622, 0.7927], ["O", 0.8197, 0.6944, 0.7426], ["Sc", 0.0029, 0.5738, 0.5214], ["O", 0.4366, 0.1861, 0.8326], ["O", 0.2902, 0.65, 0.546], ["O", 0.916, 0.8658, 0.613], ["Si", 0.9241, 0.1238, 0.7958], ["O", 0.2381, 0.8809, 0.5266], ["O", 0.5894, 0.5051, 0.6402], ["O", 0.0573, 0.6689, 0.7284], ["O", 0.2626, 0.4781, 0.6045]]}, "definitions": "The barrier for holes is the channel's valence edge less the insulator's, and that for electrons is the insulator's conduction edge less the channel's. By our own rule, the glass's valence edge passes over one filled level for every 20 anions, which in oxides usually puts it 0.2 to 0.7 eV under the highest, and with nitrogen can put it further. Its conduction edge passes over up to as many empty levels that are spread over fewer than ten atoms.", "run_times": ["r²SCAN and HSE06 on the channel's crystal in our DFT code (8 atoms): 26 s on 16 vCPUs (Intel Xeon).", "melt, quench and vibrations of the glass with PET-MAD, 6 runs (112 atoms): 978 to 3,005 s each on 4 vCPUs (AMD EPYC, Intel Xeon).", "r²SCAN relaxation of the glass in our DFT code, 6 runs (112 atoms): 117 to 459 s each on 16 vCPUs (AMD EPYC).", "levels of the glass in our DFT code, once with HSE06 and twice with dielectric-dependent PBE0, 6 runs (112 atoms): 226 to 379 s each on 16 vCPUs (AMD EPYC, Intel Xeon).", "melt and quench of the insulator on the channel with PET-MAD, 10 runs (230 atoms): 698 to 2,153 s each on 16 vCPUs (AMD EPYC, Intel Xeon).", "r²SCAN relaxation of the stack in our DFT code, 10 runs (230 atoms): 158 to 344 s each on 16 vCPUs (AMD EPYC, Intel Xeon)."]}